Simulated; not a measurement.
{"step": "Si2H6* + Cl* → SiH3SiH2* + HCl*", "face": "CoSi₂(110)", "about": "Part of a network of reactions for the thermal atomic layer deposition of CoSi2 on itself. The slab was cut from the crystal at rev-vdW-DF2's lattice (a = 5.349 Å), and is 7.6 Å thick, with its lowest 60% of atoms held and Co and Si outermost. In rev-vdW-DF2 its surface energy is 16% above that of the lowest face that was tried, (111), at chemical potentials midway between those of the film's equilibria with its two neighbouring solids. In rev-vdW-DF2's tests of this slab with Cl, CO and an adatom, a finer k-mesh than the energies' moved an energy of adsorption by up to 0.03 eV (1.8%), a wider cell (where the site was the same) by 0.02 eV (1.3%), and more held layers by 0.03 eV (1.8%), where the percentages are of those energies' mean size.", "method": "Plane-wave PAW DFT in our DFT code. rev-vdW-DF2 made the structures and vibrations, from starts that learned potentials proposed, and r²SCAN+rVV10, optB88-vdW and RPBE are single points on those structures. optB88-vdW is close kin to rev-vdW-DF2, so their agreement shows little, and RPBE has no dispersion, so it binds large fragments too weakly. A star marks what is adsorbed. Each fragment is alone in its cell on a clean face, where a film that grows is crowded and rough. Energies are electronic, with no zero-point energy unless they say so. The slab is Co30Si60, with its lowest 54 atoms held, in a cell of 1.21 nm² by 27.5 Å, with a dipole correction. Its k-mesh is 2×2 shifted for structures and 3×3 shifted for energies, which are extrapolated from a Gaussian smearing of 0.2 eV. Each energy had a search for lower electronic states. rev-vdW-DF2's also tested for a magnet, and the other methods have spin only where it found one. Wavenumbers are with the slab held still, so by the reduced mass the stretch of a bond to one of its atoms is too low, by up to about half where that atom is much the lighter. Reactants and products are each at their lowest found, and apart, from runs that aren't among those timed here. For a metal complex that any cycle doses, a whole silane, H2, O2, O3 and N2O, that is only among the forms in which it lands from the gas. Atoms count as bonded within 1.22 times the sum of their covalent radii plus 0.1 Å, and hollows of different stacking aren't told apart.", "search": "The learned potential PET-MAD began 36 scans and 80 guesses with the bonds half made, and refined the lowest. Another learned potential climbed from 32 copies of the lowest tops. DFT tried 1 of the lowest paths, and a lower one may exist. Moves between sites and conformers are taken to be faster than the step. One calculator jumped between all these structures, which is the likely cause of any warning on its trajectory's energy.", "known_errors": ["Against 15 barriers of small molecules on Ru, Rh, Ir and NiAl, derived from measurements (three are those of functionals that match molecular beams, one of them RPBE), the mean absolute error was 0.41 eV (46% of the mean size) in rev-vdW-DF2, 0.50 (55%) in r²SCAN+rVV10, 0.35 (39%) in optB88-vdW and 0.16 (18%) in RPBE. On average rev-vdW-DF2 put the 7 from the gas 0.56 eV (77%) too low, the 5 splittings on the surface 0.29 eV (31%) too low and the 3 recombinations 0.28 eV (22%) too high. In rev-vdW-DF2, 29 differences between them of over 0.2 eV (0.87 on average) were 58% off, and 86% had the right sign. So rev-vdW-DF2 missed our pass mark (0.2 eV and 25%, with differences under 50% off and 85% right in sign). RPBE met it. Trends between faces are barely tested. No measured case had a halogen, a precursor or a large ligand, or was on Mo or a silicide.", "A random 162 steps were searched again on PET-MAD alone, about three times as hard and from another seed. In rev-vdW-DF2 its top was over 0.1 eV lower (about 14% of a typical barrier) in 24, and that much higher in 11. Only 10 of the lower ones were converged saddles that lead to the products, and those were at most 0.5 eV lower.", "As a test of the program alone, VASP made r²SCAN+rVV10 single points on the same structures for 1099 steps of smaller fragments without spin. Its barriers differed from our DFT code's by a mean 0.004 eV (0.6% of their mean size), and by at most 0.03."], "outcome": "On the lowest proposed path DFT couldn't converge this step's saddle, so the barrier is only an estimate, which may be too high or too low. The top is no stationary point: DFT relaxed it with its reacting coordinates held where PET-MAD's path was highest, and with springs on any other bond within the adsorbate that was about to part. Its distances from the slab were held too, as a first relaxation slid away from that point or was otherwise unsound. ", "in_rev-vdW-DF2": {"apart": {"Cl*": "Cl to 1 Co and 1 Si", "HCl*": "Cl to 1 Co", "SiH3SiH2*": "Si to 1 Co and 1 Si; H to 1 Co (×2); Si to 1 Co and 2 Si"}, "at_the_top": {"bonds_to_the_slab_Å": {"Cl9–Si(s)": [2.29], "Cl9–Co(s)": [2.33]}, "own_bonds_Å": {"Si1–H2": 1.5, "Si1–H3": 1.49, "Si1–H4": 1.86, "Si1–Si5": 2.35, "Si5–H6": 1.49, "Si5–H7": 1.49, "Si5–H8": 1.49}, "bader_charge_e": -0.58, "bader_charges_e": {"Si1": 1.56, "H2": -0.64, "H3": -0.65, "H4": -0.32, "Si5": 2.0, "H6": -0.64, "H7": -0.64, "H8": -0.64, "Cl9": -0.6}, "work_function_eV": {"clean": 5.09, "with_it": 4.82}, "d_band_centre_of_the_bonded_atoms_when_clean_eV": -1.17, "largest_move_of_a_slab_atom_Å": 0.23, "wavenumbers_cm-1": "62i 19 42 62 88 105 107 167 229 304 396 412 433 621 636 645 772 846 872 884 917 919 2096 2146 2148 2162 2168", "structure_Å": "Si1 0.00 0.00 3.19; H2 -1.01 -1.05 2.83; H3 1.34 -0.41 2.69; H4 -0.50 1.56 2.31; Si5 0.02 0.49 5.49; H6 -1.34 0.93 5.92; H7 0.99 1.59 5.75; H8 0.42 -0.71 6.28; Cl9 -1.47 3.19 1.77; Co(s) -2.56 2.07 0.03; Si(s) -2.10 4.40 -0.07"}}, "notes": ["Si2H6* has no energy, as it relaxed to 2 SiH2* + 2 H*."], "doubts": ["Some of these results are doubtful; see the notes after them."], "notes_on_the_results": {"doubts": ["SiH3SiH2* is 0.27 eV higher in rev-vdW-DF2 in the lowest pose found with no bond past the usual limit."]}, "run_times": ["a search for a fragment's poses with the learned potential PET-MAD (98 atoms): 505 s on 16 vCPUs (AMD EPYC).", "a search for a step's saddles with the learned potential PET-MAD (99 atoms): 3,439 s on 16 vCPUs (Intel Xeon).", "rev-vdW-DF2 search for a saddle and its ends in our DFT code, with the learned potential PET-MAD choosing the steps (99 atoms): 1,434 s on 16 vCPUs (Intel Xeon).", "rev-vdW-DF2 relaxation of a slab in our DFT code (90 atoms): 25 s on 16 vCPUs (AMD EPYC).", "rev-vdW-DF2 single point on a slab in our DFT code, with a search for lower electronic states, 3 runs (90 to 99 atoms): 54 to 509 s each on 16 vCPUs (AMD EPYC, Intel Xeon).", "r²SCAN+rVV10 single point on a slab in our DFT code, with a search for lower electronic states, 2 runs (90 to 99 atoms): 224 to 262 s each on 16 vCPUs (Intel Xeon).", "optB88-vdW single point on a slab in our DFT code, with a search for lower electronic states, 2 runs (90 to 99 atoms): 59 to 86 s each on 16 vCPUs (AMD EPYC).", "RPBE single point on a slab in our DFT code, with a search for lower electronic states, 2 runs (90 to 99 atoms): 48 to 65 s each on 16 vCPUs (AMD EPYC).", "searches for saddles and their ends with a learned potential, and not DFT (99 atoms): 50 s on one shared H100.", "rev-vdW-DF2 relaxation of a held top in our DFT code, with the learned potential PET-MAD choosing the steps (99 atoms): 314 s on 16 vCPUs (Intel Xeon).", "rev-vdW-DF2 force constants of an adsorbate by finite differences in our DFT code, 2 runs (99 atoms): 259 to 519 s each on 16 vCPUs (AMD EPYC)."]}